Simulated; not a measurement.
{"formula": "FeAl", "space_group": "Pm-3m", "property": "the elastic constants, and the bulk, shear and Young's moduli", "method": {"name": "small strains, starting from the crystal as relaxed in PBE+D3", "program": "our DFT code", "run_in": "PBE+D3", "as_run": ["Our DFT code strained the relaxed crystal, in PBE+D3."], "in_general": "The cell is strained slightly along each independent direction, its atoms are relaxed, and the elastic constants are read from the stresses, in the ground state's own method and magnetic order. The moduli are Hill's means for a dense polycrystal at 0 K. They say how a perfect crystal gives at first, and nothing of when it yields or breaks. Our DFT code, VASP or ABINIT gives the forces and stresses, and our own scripts fit the constants to them. Outside our DFT code they also relax the atoms, and they correct VASP's stress for its cutoff."}, "notes": ["Our DFT code strained the relaxed crystal, in PBE+D3."], "structure": {"cell": {"a": 2.844}, "sites": [["Fe", "1a", 0, 0, 0], ["Al", "1b", 0.5, 0.5, 0.5]], "relaxed_in": "PBE+D3", "starting_structure": "a measured one from the Crystallography Open Database"}, "values": {"bulk_modulus_in_GPa": 190, "shear_modulus_in_GPa": 109, "Young's_modulus_in_GPa": 274}, "notes_on_the_results": {"notes": ["Elastic constants in GPa (atoms relaxed under strains of about 2%): C₁₁ = 277, C₁₂ = 147, C₄₄ = 154.", "A polycrystal, by Hill's mean: bulk modulus 190 GPa, shear modulus 109 GPa, Young's modulus 274 GPa, Poisson's ratio 0.26."]}, "run_times": {"this_calculation": ["Our DFT code, PBE+D3 relaxation in a fixed cell for the elastic constants, 2 runs (2 atoms, 29×29×29 k-mesh, spin-polarised, 1 step): 17 to 53 s each on 16 vCPUs.", "Our DFT code, PBE+D3 relaxation in a fixed cell for the elastic constants (2 atoms, 29×29×29 k-mesh, spin-polarised, 1 step): 7 s on 4 vCPUs (AMD EPYC).", "Together these used 19 vCPU-minutes."]}}